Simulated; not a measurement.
{"formula": "ZnBeSe2", "space_group": "Pmn2_1", "property": "quasiparticle band gap", "method": {"name": "G₀W₀ from r²SCAN, without phonons or spin–orbit coupling, but for the values that name the coupling", "program": "dft", "known_error": "In our tests on 44 semiconductors without heavy atoms, none an oxide, G₀W₀ from r²SCAN missed the measured band gap by 0.15 eV on average, and was more often too wide."}, "notes": ["For the gap with spin–orbit coupling, each band edge is moved as the coupling moves it in r²SCAN.", "Excitons absorb light below this gap: by some tens of meV in a covalent semiconductor, by up to several tenths of an eV in an oxide, and by 1 to 4 eV where molecular ions or separate groups, such as NO₂⁻ or VO₄³⁻, hold them.", "The DFT code gives the quasiparticle levels, and our own scripts extrapolate them in plane waves and k-points and interpolate them onto a denser mesh of k-points.", "Coordinates of k are in the reciprocal axes of the conventional cell."], "caution": "Some of these results are doubtful; see the notes after them.", "values": {"band_gap_eV": 3.89, "gap_type": "direct, or nearly so", "valence_top_at": "Γ", "conduction_bottom_at": "Γ", "least_direct_gap_eV": 3.89, "numerical_error_eV": 0.06, "quasiparticle_weight_at_valence_top": 0.8, "quasiparticle_weight_at_conduction_bottom": 0.82, "gap_between_the_same_states_in_r²SCAN_eV": 2.96, "gap_between_the_same_states_with_bare_exchange_eV": 9.7, "band_gap_with_spin_orbit_eV": 3.81, "least_direct_gap_with_spin_orbit_eV": 3.81}, "structure": {"cell": {"a": 3.816, "b": 7.675, "c": 5.412}, "sites": [["Zn", "2a", 0, 0.1361, 0], ["Be", "2a", 0, 0.6157, 0.0029], ["Se", "2a", 0, 0.3917, 0.2704], ["Se", "2a", 0, 0.8602, 0.2243]], "relaxed_in": "r²SCAN", "starting_structure": "a calculated one from the Alexandria database"}, "ground_state": {"method": "r²SCAN", "program": "dft", "energy_above_hull_meV_per_atom": 20, "band_gap_eV": 2.91, "magnetic_order": "none"}, "notes_on_the_results": {"notes": ["Other k-points, in another valley or along a flat band, lie so near an edge in energy that whether the gap is direct is too close to tell. Taken at face value, the valence band is 0.03 eV lower at the zone-boundary point k = (0, 0.5, 0) than at Γ.", "On 45 k-points, with the screening and the empty bands cut off at 100 eV, G₀W₀'s gap is an unconverged 3.87 eV. Extrapolating the mesh, from 24 and 45 points, changes that by +0.01 eV. Extrapolating the basis, by runs with harder PAW files and cutoffs of up to 260 eV on a coarser mesh, and by a remainder that is fitted to higher cutoffs in small cells, changes it by +0.01 eV. The numerical error is about ±0.06 eV, mostly from the basis."]}, "run_times": {"this_property": ["G₀W₀@r²SCAN quasiparticle energies with their ground state, 6 runs (8 atoms): from 9 s (4 k-points, 406 bands, 100 eV screening cutoff) to 84 s (4 k-points, 1,565 bands, 260 eV screening cutoff) on 4 vCPUs (Intel Xeon), summing to 3.8 min.", "r²SCAN single point with band energies (8 atoms, 60 k-points, bands at 16 k-points): 5 s on 4 vCPUs (Intel Xeon).", "r²SCAN+SOC single point with band energies (8 atoms, 60 k-points, with a search for the band edges over many further k-points): 11 s on 16 vCPUs (Intel Xeon).", "Together these used 19 vCPU-minutes."]}}